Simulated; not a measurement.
{"series": "on amorphous Ta₂O₅ with 4.7 OH per nm²: first TiL₄ binds at O–H and loses L as HL; and in this step H₂O replaces the grafted group's L with OH, releasing HL", "what_changes": "the ligand L", "about": "These values are gathered from the members' own records, and the series may have further members that aren't given here. A pair of members is compared in the methods that have both. The methods disagree on it if two put it in opposite orders, each by more than any stated margin, and it's otherwise too close to tell if one is within that margin. Signs are counted likewise. A percentage is null where the mean size is within the margin. Agreement between methods doesn't show that they're right.", "quantities": [{"quantity": "the barrier from the lowest earlier minimum on the surface to the saddle, in eV", "methods_and_checks": ["Plane-wave PAW DFT on slabs in the DFT code, with no zero-point terms. A learned potential proposed the structures, r²SCAN+rVV10 converged them, and any other method is a single point on those. This sort of step missed our check against measurements. Against 4 measured apparent activation energies, of silanes with silica's OH and of water with Al–CH₃, with zero-point terms added, r²SCAN+rVV10 was off by 0.27 eV on average (31% of their mean size), and too low in 2. On the same structures the error was 0.26 eV (30%) in HSE06-D3(BJ), 0.28 eV (33%) in rev-vdW-DF2, 0.48 eV (56%) in RPBE. Of 5 differences over 0.3 eV between those cases, r²SCAN+rVV10 had the right sign in 3, and was off by 0.45 eV (55%) on average. One reference was measured in supercritical CO₂, and one is our slope through two measured rates. No barrier of a metal precursor, or on a nitride, was checked. As a rough test of energies, one molecule's ligand exchanges in r²SCAN+rVV10 released this share of a whole cycle's measured heat, which includes the film's condensation: 72% for Al₂O₃. RPBE has no dispersion term, so can put a state that dispersion binds, as it does a large adsorbed molecule, far too high. The methods' agreement is therefore also counted without it."], "members": [{"member": "NMe₂", "note": "Its own record lists a doubt. Its largest rise ends at a product far above its lowest. It lies at whichever site of one amorphous patch its own search chose, so a difference from another member can be that of their sites.", "r²SCAN+rVV10": 0.56, "HSE06-D3(BJ)": 0.4, "rev-vdW-DF2": 0.36, "RPBE": 0.02, "ωB97M-V": 0.53}, {"member": "OiPr", "note": "Its own record lists a doubt. It counts from the gas bound at another site. Its largest rise ends at a product far above its lowest. It lies at whichever site of one amorphous patch its own search chose, so a difference from another member can be that of their sites.", "r²SCAN+rVV10": 0.92, "HSE06-D3(BJ)": 0.93, "rev-vdW-DF2": 0.8, "RPBE": 0.4, "ωB97M-V": 1.07}], "agreement": {"margin": 0.03, "all methods but RPBE": {"on_each_member's_sign": {"agree": 2, "disagree": 0}, "on_each_pair's_order": {"agree": 1, "disagree": 0}}, "all methods": {"on_each_member's_sign": {"agree": 1, "disagree": 0, "too_close_to_tell": 1}, "on_each_pair's_order": {"agree": 1, "disagree": 0}}, "HSE06-D3(BJ) against r²SCAN+rVV10": {"on_each_member's_sign": {"agree": 2, "disagree": 0}, "on_each_pair's_order": {"agree": 1, "disagree": 0}, "mean_difference": -0.075, "mean_absolute_difference_as_percent_of_the_mean_size": 11.5, "mean_absolute_difference_in_changes_between_members_as_percent_of_their_mean_size": 47.2}, "rev-vdW-DF2 against r²SCAN+rVV10": {"on_each_member's_sign": {"agree": 2, "disagree": 0}, "on_each_pair's_order": {"agree": 1, "disagree": 0}, "mean_difference": -0.16, "mean_absolute_difference_as_percent_of_the_mean_size": 21.6, "mean_absolute_difference_in_changes_between_members_as_percent_of_their_mean_size": 22.2}, "ωB97M-V against r²SCAN+rVV10": {"on_each_member's_sign": {"agree": 2, "disagree": 0}, "on_each_pair's_order": {"agree": 1, "disagree": 0}, "mean_difference": 0.06, "mean_absolute_difference_as_percent_of_the_mean_size": 12.2, "mean_absolute_difference_in_changes_between_members_as_percent_of_their_mean_size": 50.0}, "RPBE against r²SCAN+rVV10": {"on_each_member's_sign": {"agree": 1, "disagree": 0, "too_close_to_tell": 1}, "on_each_pair's_order": {"agree": 1, "disagree": 0}, "mean_difference": -0.53, "mean_absolute_difference_as_percent_of_the_mean_size": 71.6, "mean_absolute_difference_in_changes_between_members_as_percent_of_their_mean_size": 5.6}}}, {"quantity": "the largest rise on the whole way from the reactants to the products, any desorption included, in eV", "methods_and_checks": ["Plane-wave PAW DFT on slabs in the DFT code, with no zero-point terms. A learned potential proposed the structures, r²SCAN+rVV10 converged them, and any other method is a single point on those. This sort of step missed our check against measurements. Against 4 measured apparent activation energies, of silanes with silica's OH and of water with Al–CH₃, with zero-point terms added, r²SCAN+rVV10 was off by 0.27 eV on average (31% of their mean size), and too low in 2. On the same structures the error was 0.26 eV (30%) in HSE06-D3(BJ), 0.28 eV (33%) in rev-vdW-DF2, 0.48 eV (56%) in RPBE. Of 5 differences over 0.3 eV between those cases, r²SCAN+rVV10 had the right sign in 3, and was off by 0.45 eV (55%) on average. One reference was measured in supercritical CO₂, and one is our slope through two measured rates. No barrier of a metal precursor, or on a nitride, was checked. As a rough test of energies, one molecule's ligand exchanges in r²SCAN+rVV10 released this share of a whole cycle's measured heat, which includes the film's condensation: 72% for Al₂O₃. RPBE has no dispersion term, so can put a state that dispersion binds, as it does a large adsorbed molecule, far too high. The methods' agreement is therefore also counted without it."], "members": [{"member": "NMe₂", "note": "Its own record lists a doubt. Its largest rise ends at a product far above its lowest. It lies at whichever site of one amorphous patch its own search chose, so a difference from another member can be that of their sites.", "r²SCAN+rVV10": 0.74, "HSE06-D3(BJ)": 0.63, "rev-vdW-DF2": 0.62, "RPBE": 0.02, "ωB97M-V": 0.69}, {"member": "OiPr", "note": "Its own record lists a doubt. It counts from the gas bound at another site. Its largest rise ends at a product far above its lowest. It lies at whichever site of one amorphous patch its own search chose, so a difference from another member can be that of their sites.", "r²SCAN+rVV10": 1.79, "HSE06-D3(BJ)": 1.7, "rev-vdW-DF2": 1.57, "RPBE": 0.4, "ωB97M-V": 1.86}], "agreement": {"margin": 0.03, "all methods but RPBE": {"on_each_member's_sign": {"agree": 2, "disagree": 0}, "on_each_pair's_order": {"agree": 1, "disagree": 0}}, "all methods": {"on_each_member's_sign": {"agree": 1, "disagree": 0, "too_close_to_tell": 1}, "on_each_pair's_order": {"agree": 1, "disagree": 0}}, "HSE06-D3(BJ) against r²SCAN+rVV10": {"on_each_member's_sign": {"agree": 2, "disagree": 0}, "on_each_pair's_order": {"agree": 1, "disagree": 0}, "mean_difference": -0.1, "mean_absolute_difference_as_percent_of_the_mean_size": 7.9, "mean_absolute_difference_in_changes_between_members_as_percent_of_their_mean_size": 1.9}, "rev-vdW-DF2 against r²SCAN+rVV10": {"on_each_member's_sign": {"agree": 2, "disagree": 0}, "on_each_pair's_order": {"agree": 1, "disagree": 0}, "mean_difference": -0.17, "mean_absolute_difference_as_percent_of_the_mean_size": 13.4, "mean_absolute_difference_in_changes_between_members_as_percent_of_their_mean_size": 9.5}, "ωB97M-V against r²SCAN+rVV10": {"on_each_member's_sign": {"agree": 2, "disagree": 0}, "on_each_pair's_order": {"agree": 1, "disagree": 0}, "mean_difference": 0.01, "mean_absolute_difference_as_percent_of_the_mean_size": 4.7, "mean_absolute_difference_in_changes_between_members_as_percent_of_their_mean_size": 11.4}, "RPBE against r²SCAN+rVV10": {"on_each_member's_sign": {"agree": 1, "disagree": 0, "too_close_to_tell": 1}, "on_each_pair's_order": {"agree": 1, "disagree": 0}, "mean_difference": -1.06, "mean_absolute_difference_as_percent_of_the_mean_size": 83.4, "mean_absolute_difference_in_changes_between_members_as_percent_of_their_mean_size": 63.8}}}, {"quantity": "the adsorption energy, in eV", "methods_and_checks": ["Plane-wave PAW DFT on slabs in the DFT code, with no zero-point terms. A learned potential proposed the structures, r²SCAN+rVV10 converged them, and any other method is a single point on those. This sort of step missed our check against measurements. Against 4 measured apparent activation energies, of silanes with silica's OH and of water with Al–CH₃, with zero-point terms added, r²SCAN+rVV10 was off by 0.27 eV on average (31% of their mean size), and too low in 2. On the same structures the error was 0.26 eV (30%) in HSE06-D3(BJ), 0.28 eV (33%) in rev-vdW-DF2, 0.48 eV (56%) in RPBE. Of 5 differences over 0.3 eV between those cases, r²SCAN+rVV10 had the right sign in 3, and was off by 0.45 eV (55%) on average. One reference was measured in supercritical CO₂, and one is our slope through two measured rates. No barrier of a metal precursor, or on a nitride, was checked. As a rough test of energies, one molecule's ligand exchanges in r²SCAN+rVV10 released this share of a whole cycle's measured heat, which includes the film's condensation: 72% for Al₂O₃. RPBE has no dispersion term, so can put a state that dispersion binds, as it does a large adsorbed molecule, far too high. The methods' agreement is therefore also counted without it."], "members": [{"member": "NMe₂", "note": "Its own record lists a doubt. Its largest rise ends at a product far above its lowest. It lies at whichever site of one amorphous patch its own search chose, so a difference from another member can be that of their sites.", "r²SCAN+rVV10": -0.88, "HSE06-D3(BJ)": -0.84, "rev-vdW-DF2": -0.81, "RPBE": -0.43, "ωB97M-V": -0.77}, {"member": "OiPr", "note": "Its own record lists a doubt. Its largest rise ends at a product far above its lowest. It lies at whichever site of one amorphous patch its own search chose, so a difference from another member can be that of their sites.", "r²SCAN+rVV10": -0.74, "HSE06-D3(BJ)": -0.64, "rev-vdW-DF2": -0.62, "RPBE": -0.18, "ωB97M-V": -0.73}], "agreement": {"margin": 0.03, "all methods but RPBE": {"on_each_member's_sign": {"agree": 2, "disagree": 0}, "on_each_pair's_order": {"agree": 1, "disagree": 0}}, "all methods": {"on_each_member's_sign": {"agree": 2, "disagree": 0}, "on_each_pair's_order": {"agree": 1, "disagree": 0}}, "HSE06-D3(BJ) against r²SCAN+rVV10": {"on_each_member's_sign": {"agree": 2, "disagree": 0}, "on_each_pair's_order": {"agree": 1, "disagree": 0}, "mean_difference": 0.07, "mean_absolute_difference_as_percent_of_the_mean_size": 8.6, "mean_absolute_difference_in_changes_between_members_as_percent_of_their_mean_size": 42.9}, "rev-vdW-DF2 against r²SCAN+rVV10": {"on_each_member's_sign": {"agree": 2, "disagree": 0}, "on_each_pair's_order": {"agree": 1, "disagree": 0}, "mean_difference": 0.095, "mean_absolute_difference_as_percent_of_the_mean_size": 11.7, "mean_absolute_difference_in_changes_between_members_as_percent_of_their_mean_size": 35.7}, "ωB97M-V against r²SCAN+rVV10": {"on_each_member's_sign": {"agree": 2, "disagree": 0}, "on_each_pair's_order": {"agree": 1, "disagree": 0}, "mean_difference": 0.06, "mean_absolute_difference_as_percent_of_the_mean_size": 7.4, "mean_absolute_difference_in_changes_between_members_as_percent_of_their_mean_size": 71.4}, "RPBE against r²SCAN+rVV10": {"on_each_member's_sign": {"agree": 2, "disagree": 0}, "on_each_pair's_order": {"agree": 1, "disagree": 0}, "mean_difference": 0.505, "mean_absolute_difference_as_percent_of_the_mean_size": 62.3, "mean_absolute_difference_in_changes_between_members_as_percent_of_their_mean_size": 78.6}}}, {"quantity": "the reaction energy, in eV", "methods_and_checks": ["Plane-wave PAW DFT on slabs in the DFT code, with no zero-point terms. A learned potential proposed the structures, r²SCAN+rVV10 converged them, and any other method is a single point on those. This sort of step missed our check against measurements. Against 4 measured apparent activation energies, of silanes with silica's OH and of water with Al–CH₃, with zero-point terms added, r²SCAN+rVV10 was off by 0.27 eV on average (31% of their mean size), and too low in 2. On the same structures the error was 0.26 eV (30%) in HSE06-D3(BJ), 0.28 eV (33%) in rev-vdW-DF2, 0.48 eV (56%) in RPBE. Of 5 differences over 0.3 eV between those cases, r²SCAN+rVV10 had the right sign in 3, and was off by 0.45 eV (55%) on average. One reference was measured in supercritical CO₂, and one is our slope through two measured rates. No barrier of a metal precursor, or on a nitride, was checked. As a rough test of energies, one molecule's ligand exchanges in r²SCAN+rVV10 released this share of a whole cycle's measured heat, which includes the film's condensation: 72% for Al₂O₃. RPBE has no dispersion term, so can put a state that dispersion binds, as it does a large adsorbed molecule, far too high. The methods' agreement is therefore also counted without it."], "members": [{"member": "NMe₂", "note": "Its own record lists a doubt. In RPBE another of its products lies lower. Its largest rise ends at a product far above its lowest. It lies at whichever site of one amorphous patch its own search chose, so a difference from another member can be that of their sites.", "r²SCAN+rVV10": -1.16, "HSE06-D3(BJ)": -1.26, "rev-vdW-DF2": -1.1, "RPBE": -1.23, "ωB97M-V": -1.3}, {"member": "OiPr", "note": "Its own record lists a doubt. Its largest rise ends at a product far above its lowest. It lies at whichever site of one amorphous patch its own search chose, so a difference from another member can be that of their sites.", "r²SCAN+rVV10": 0.12, "HSE06-D3(BJ)": 0.16, "rev-vdW-DF2": 0.09, "RPBE": -0.4, "ωB97M-V": 0.15}], "agreement": {"margin": 0.03, "all methods but RPBE": {"on_each_member's_sign": {"agree": 2, "disagree": 0}, "on_each_pair's_order": {"agree": 1, "disagree": 0}}, "all methods": {"on_each_member's_sign": {"agree": 1, "disagree": 1}, "on_each_pair's_order": {"agree": 1, "disagree": 0}}, "HSE06-D3(BJ) against r²SCAN+rVV10": {"on_each_member's_sign": {"agree": 2, "disagree": 0}, "on_each_pair's_order": {"agree": 1, "disagree": 0}, "mean_difference": -0.03, "mean_absolute_difference_as_percent_of_the_mean_size": 10.9, "mean_absolute_difference_in_changes_between_members_as_percent_of_their_mean_size": 10.9}, "rev-vdW-DF2 against r²SCAN+rVV10": {"on_each_member's_sign": {"agree": 2, "disagree": 0}, "on_each_pair's_order": {"agree": 1, "disagree": 0}, "mean_difference": 0.015, "mean_absolute_difference_as_percent_of_the_mean_size": 7.0, "mean_absolute_difference_in_changes_between_members_as_percent_of_their_mean_size": 7.0}, "ωB97M-V against r²SCAN+rVV10": {"on_each_member's_sign": {"agree": 2, "disagree": 0}, "on_each_pair's_order": {"agree": 1, "disagree": 0}, "mean_difference": -0.055, "mean_absolute_difference_as_percent_of_the_mean_size": 13.3, "mean_absolute_difference_in_changes_between_members_as_percent_of_their_mean_size": 13.3}, "RPBE against r²SCAN+rVV10": {"on_each_member's_sign": {"agree": 1, "disagree": 1}, "on_each_pair's_order": {"agree": 1, "disagree": 0}, "mean_difference": -0.295, "mean_absolute_difference_as_percent_of_the_mean_size": 46.1, "mean_absolute_difference_in_changes_between_members_as_percent_of_their_mean_size": 35.2}}}]}